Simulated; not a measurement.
{"defect": "In in place of Al", "place": "2.0 Å into the amorphous Al₂O₃ from interface 2, amorphous In₃GaZn₂O₈ over amorphous Al₂O₃", "stack": "amorphous Al₂O₃ on amorphous In₃GaZn₂O₈", "series": ["In on the Al site of amorphous Al₂O₃ in a stack of amorphous Al₂O₃ on amorphous In₃GaZn₂O₈, by its depth at interface 2, amorphous In₃GaZn₂O₈ over amorphous Al₂O₃"], "model": "The clean cell has 270 atoms and is 11.0 × 11.0 Å in the plane. It repeats 15 Å of amorphous In₃GaZn₂O₈ and 12 Å of amorphous Al₂O₃, with no vacuum. The periodic stack has 15 Å of amorphous In₃GaZn₂O₈ and 12 Å of amorphous Al₂O₃, with two abrupt interfaces and no hydrogen. Both glasses were melted and quenched together, with walls to keep their cations from mixing, on the learned potential NEP89, and then annealed on the learned potential PET-MAD, while a restraint kept the layers from polarising along the normal. This one was chosen from 8 that r²SCAN relaxed, by their energies, gaps, built-in fields and odd coordinations. It was quenched as InGaZnO₄, and In then replaced half of the Ga, evenly in depth and on the sites with more neighbours. r²SCAN aged it by keeping whichever of 882 local disturbances lowered it, and relaxed its atoms and its period at a fixed area. The glass rearranged on that replacement, with atoms moving by up to 2.1 Å, so a site may have other neighbours than in the InGaZnO₄ stack. It is one model of many possible local structures.", "method": "Plane-wave PAW DFT in our DFT code, with waves that fade out about a cutoff of 510 eV and end at 561, the one k-point (¼, ¼, ¼) and 0.01 eV of Gaussian smearing. The meta-GGA r²SCAN and the screened hybrid HSE06 each relaxed all the atoms, at a fixed lattice. The learned potential PET-MAD, which knows no charge, relaxed 44 starts near this site and proposed 13 forms. Rough neutral single points, and then the relaxed states' orbitals, suggested which charges could be stable with the Fermi level between about -0.4 and 3.9 eV on HSE06's scale below. No charge past ±4 was tried, nor past ±2 in a cell that differs from the clean one only by an O atom or an added H. r²SCAN relaxed the likeliest forms, and some that were built by rule, with the charge 0 or −1. In each charge that it held, it also relaxed any new form among the lowest two that another learned potential found from those forms and 32 or more distortions. That search had two rounds, whose starts and forms are counted together, repeats included. The second had more and other distortions, and handed up to twice as many forms to r²SCAN. HSE06 relaxed the lowest of them and further starts, with the charge 0 or −1. Each charge's lowest state was then solved again, in every functional, with a free spin and a search for lower electronic states. A charge counts only if it stays at the defect. Its periodic images are removed by this study's own solution of Komsa and Pasquarello's model, with a Gaussian charge and a fitted dipole between layers of calculated permittivity, lined up at the far atoms. As a check, HSE06 relaxed each state again in a cell of twice the area, without that search. A layer's band edges are calculated apart, in the same functional on a k-mesh, and lined up by the potential at its inner atoms. They are the bulk material's, and lack a thin layer's confinement, though a monolayer's are those of the lone sheet. A crystal's have r²SCAN's shift from spin–orbit coupling, which nothing else has, and a glass's lie in the tails of its bands. No energy has vibrations or temperature.", "known_errors": "Against 10 measured levels of dangling bonds at Si and SiC under SiO₂, HSE06 was 0.58 eV off on average (28% of the gap). That failed our check, as it did no better between like cases than predicting no change. On Si its +1/0 levels were on average 0.31 eV too low (28%), and its 0/−1 levels 0.13 eV too high (12%). On SiC those of a C adatom over a second-layer C, which may not be the measured centre, were 2.01 eV too high (62%). Against 46 measured levels of main-group defects in bulk crystals, placed in the middle of such stacks' channels, HSE06 gave a value for 43, and was 0.13 eV off on average (7% of the gap). That missed our marks, but beat predicting no change between like cases. Against 24 measured levels of transition metals placed likewise, HSE06 was 0.18 eV off on average (13% of the gap). That passed our check. Against 9 measured levels in insulators, which are less surely assigned, HSE06 gave a value for 7, and was 0.54 eV off on average (8% of the insulator's calculated gap), mostly too low. That missed our marks, but beat predicting no change between like cases. Against 36 measured valence offsets at insulators, HSE06 was 0.73 eV off on average (36% of their size), mostly too low. That missed our marks, but beat predicting no change between like cases. HSE06's isotropic hyperfine couplings were a median of 22% from 9 measured ones. That missed our marks, but beat predicting no change between like cases. A 4×4 k-mesh moved r²SCAN's formation energies of seven defects by up to 0.03 eV (about 1%) in a stack on Si that is 12 Å wide, and a Si vacancy's by 0.18 eV (about 5%) in one of 11 Å. The search for forms had one round unless the method says two, and it can miss a lower one, above all in a glass. After one round, a harder search put some charge over 0.1 eV lower in r²SCAN in 18 of 70 random defects, by 0.55 eV on average (19% of those formation energies) and up to 1.3. After two, a third round did so in 8 of 50 others, by 0.47 eV on average (23% of those formation energies) and up to 1.0. A state with fewer than two unpaired electrons had our DFT code's light search for lower electronic states, and its standard one lowered none of 180 such states. In 139 defects, VASP's r²SCAN levels on the same structures differed by 0.02 eV on average (0.8% of the first layer's HSE06 gap).", "notes": ["None of the other charges that were tried gave HSE06 a deep level in that range. This cell can't show a shallow level.", "The defect may have further levels in its own layer's wider gap, since a charge whose orbital lies in the bands of amorphous In₃GaZn₂O₈ can't be kept on it here."], "conventions": "Edges, levels and orbitals count from each functional's own valence edge of amorphous In₃GaZn₂O₈, where that layer comes nearest to the defect. A formation energy has the Fermi level there, and exchanges atoms with tetragonal In and fcc Al. A solid element has its r²SCAN structure, a dense k-mesh, and no spin unless it's Cr, Mn, Fe, Co or Ni. A hybrid's energy for a metal is a doubtful zero, as the program often warned there of an unstable state, and its search lowered Co and Ni by 0.1 to 0.3 eV an atom. Atoms keep their numbers in the clean stack. The near atoms' places count from the defect's centre, with z across the layers. Each is at its periodic image nearest that, so a bond may cross the cell's edge. An IAO charge is an atom's charge in our DFT code's intrinsic atomic orbitals.", "the_site_in_the_clean_stack_in_HSE06": {"atoms": [{"atom": "Al173", "bonds_angstrom": ["O 1.720", "O 1.732", "O 1.748", "O 1.788"], "bond_angles_degrees": [92.7, 98.9, 105.1, 112.4, 119.6, 127.9], "iao_charge": 1.33}]}, "band_edges_eV": {"HSE06": {"amorphous In₃GaZn₂O₈": {"valence": 0.0, "conduction": 2.26}, "amorphous Al₂O₃": {"valence": -0.41, "conduction": 5.02}}, "HISS": {"amorphous In₃GaZn₂O₈": {"valence": 0.0, "conduction": 3.19}, "amorphous Al₂O₃": {"valence": -0.51, "conduction": 6.0}}, "TASK": {"amorphous In₃GaZn₂O₈": {"valence": 0.0, "conduction": 2.07}, "amorphous Al₂O₃": {"valence": -0.54, "conduction": 5.58}}, "r²SCAN": {"amorphous In₃GaZn₂O₈": {"valence": 0.0, "conduction": 1.18}, "amorphous Al₂O₃": {"valence": -0.42, "conduction": 3.96}}}, "lowest held charges as the Fermi level rises through the gap of amorphous In₃GaZn₂O₈": {"HSE06": ["0"], "HISS": ["0"], "TASK": ["0"], "r²SCAN": ["0"]}, "charge_states": [{"charge": "0", "formation_energy_eV": {"HSE06": 4.75, "HISS": 4.88, "r²SCAN": 4.53}, "in_HSE06": {"net_spin_moment_mu_B": 0, "atoms": [{"atom": "In271", "bonds_angstrom": {"O120": 2.026, "O108": 2.061, "O235": 2.065, "O124": 2.168, "O118": 2.395, "O136": 2.471}, "iao_charge": 1.27}, {"atom": "Zn46", "bonds_angstrom": {"O65": 1.985, "O114": 2.073, "O92": 2.157, "O77": 2.158}, "bond_angles_degrees": [82.3, 92.2, 100.8, 105.7, 121.0, 142.5], "iao_charge": 1.53, "iao_charge_in_the_clean_stack": 1.54}, {"atom": "O136", "bonds_angstrom": {"Al185": 1.789, "Al143": 1.85, "Zn55": 2.002, "In271": 2.471}, "bond_angles_degrees": [86.8, 88.6, 92.3, 118.0, 120.1, 121.8], "iao_charge": -0.99, "iao_charge_in_the_clean_stack": -1.05}, {"atom": "O97", "bonds_angstrom": {"Al170": 1.789, "Al165": 1.825, "In9": 2.124}, "bond_angles_degrees": [109.4, 111.4, 130.9], "iao_charge": -0.88, "iao_charge_in_the_clean_stack": -0.86}, {"atom": "Al187", "bonds_angstrom": {"O99": 1.784, "O92": 1.787, "O251": 1.798, "O249": 1.869}, "bond_angles_degrees": [93.5, 97.2, 103.6, 113.2, 115.3, 125.2], "iao_charge": 1.33, "iao_charge_in_the_clean_stack": 1.33}, {"atom": "Al159", "bonds_angstrom": {"O251": 1.787, "O71": 1.795, "O86": 1.804, "O219": 1.831}, "bond_angles_degrees": [88.0, 99.2, 105.4, 113.6, 118.9, 129.7], "iao_charge": 1.35, "iao_charge_in_the_clean_stack": 1.33}, {"atom": "O249", "bonds_angstrom": {"Al158": 1.8, "Al185": 1.802, "Al187": 1.869}, "bond_angles_degrees": [108.8, 118.9, 131.8], "iao_charge": -0.89, "iao_charge_in_the_clean_stack": -0.87}], "new_bonds_angstrom": {"Zn46–O77": 2.16, "O73–Al191": 2.13, "O108–In271": 2.06, "O118–In271": 2.39, "O120–In271": 2.03, "O124–In271": 2.17, "O136–In271": 2.47, "O235–In271": 2.07}, "broken_bonds_angstrom": {"Zn46–O136": 3.03, "O97–Al187": 2.6, "Al159–O249": 2.65}, "largest_move_of_a_host_atom_angstrom": {"within 5 Å": 0.6, "beyond": 0.63}, "included_correction_for_periodic_images_eV": -0.01, "near_atoms_angstrom": {"In271": [0.0, 0.0, 0.0], "O120": [-0.77, -0.9, 1.64], "O108": [1.07, -1.44, -1.01], "O235": [-0.12, 1.6, -1.29], "O124": [-1.91, -0.73, -0.72], "O118": [0.86, 1.94, 1.11], "O136": [1.97, -0.59, 1.36], "Al155": [-2.48, -0.79, 1.05], "O86": [2.54, 1.4, -0.54], "Al185": [2.38, -1.77, 0.08], "Al191": [1.18, 2.66, -0.63], "Zn55": [0.73, -1.11, 2.85], "Al143": [2.61, 1.15, 1.33], "O252": [-2.6, 0.94, 1.59], "Al144": [-1.62, 1.94, -2.15], "Al141": [0.79, -1.66, -2.76], "Al190": [-2.01, -1.02, -2.58], "Al170": [-2.94, 2.48, 0.73], "O219": [2.62, -0.72, -2.84], "Al159": [3.38, 0.7, -1.97], "O249": [4.04, -1.43, -0.53], "O99": [-4.22, -1.09, 0.29], "O92": [4.39, 0.38, 1.4], "O71": [2.89, 1.72, -3.36], "O97": [-4.68, 2.22, 0.41], "O65": [2.89, -1.18, 4.29], "Al187": [5.31, -0.13, -0.04], "O251": [5.07, 0.95, -1.46], "Zn46": [4.45, -0.98, 3.07], "Al158": [4.54, -2.76, -1.63], "O114": [4.54, -2.88, 2.24], "Al165": [-5.16, 2.88, -1.22], "In9": [5.26, 2.14, 2.25], "O77": [-5.21, -1.87, 4.51]}}, "change of HSE06's formation energy in a cell of twice the area, eV": 0.03, "higher_forms_without_the_electronic_search": {"r²SCAN": [{"eV_higher": 0.21, "net_spin_moment_mu_B": 0, "new_bonds_angstrom": {"Zn46–O77": 2.15, "Zn55–O65": 2.29, "O69–Al148": 2.03, "O73–Al191": 2.11, "O108–In271": 2.07, "O118–In271": 2.47, "O120–In271": 2.03, "O124–In271": 2.2, "O136–In271": 2.41, "Al170–O222": 2.09, "O235–In271": 2.08}, "broken_bonds_angstrom": {"In22–O65": 2.57, "Zn46–O136": 2.88, "O94–Al148": 3.48, "O97–Al187": 2.82, "Al159–O249": 2.66, "Al165–O222": 2.85}}, {"eV_higher": 0.93, "net_spin_moment_mu_B": 0, "new_bonds_angstrom": {"O108–In271": 2.0, "O111–In271": 2.36, "O120–In271": 2.03, "O124–In271": 2.09, "O197–In271": 2.3, "O209–In271": 2.37}, "broken_bonds_angstrom": {"Al184–O200": 2.47}}]}}], "to_add_to_HSE06's_formation_energies_eV": {"with Al from amorphous Al₂O₃ that is in equilibrium with the element O": -7.49}, "charges_tried_and_not_held": {"HSE06": {"−1": "an electron lay in the stack's own empty states, wholly or in part"}, "r²SCAN": {"−1": "an electron lay in the stack's own empty states, wholly or in part"}}, "agreement_of_the_functionals": {"formation_energies_of_one_sign": "1 of 1"}, "run_times": ["r²SCAN relaxation in our DFT code, 8 runs (270 atoms): 64 to 600 s each on 16 vCPUs (AMD EPYC, Intel Xeon).", "search of the defect's forms with the learned potential PET-MAD, 2 runs (270 atoms): 233 to 254 s each on 16 vCPUs (AMD EPYC).", "r²SCAN single point with a search for lower states in our DFT code, 2 runs (270 atoms): 129 to 275 s each on 16 vCPUs (AMD EPYC, Intel Xeon).", "r²SCAN rough single points on the proposed forms in our DFT code, 4 runs (270 atoms): 82 to 298 s each on 16 vCPUs (AMD EPYC 9755, Intel Xeon).", "relaxations with a learned potential, and not DFT, 2 runs (270 atoms): 9 to 14 s each on one shared H100.", "HSE06 relaxation in our DFT code, 2 runs (270 to 540 atoms): 25 to 32 s each on one H200.", "HSE06 single point with a search for lower states in our DFT code, 2 runs (270 atoms): 598 to 749 s each on 32 vCPUs (AMD EPYC).", "HSE06 relaxation in our DFT code (270 atoms): 1,380 s on 16 vCPUs (Intel Xeon).", "HSE06 relaxation in our DFT code (270 atoms): 534 s on 32 vCPUs (AMD EPYC).", "HISS single point with a search for lower states in our DFT code, 2 runs (270 atoms): 909 to 1,417 s each on 32 vCPUs (Intel Xeon).", "TASK single point with a search for lower states in our DFT code, 2 runs (270 atoms): 136 to 350 s each on 16 vCPUs (AMD EPYC, Intel Xeon Platinum 8488C).", "HSE06 relaxation in our DFT code (540 atoms): 45 s on one H100."]}